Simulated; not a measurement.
{"material": "amorphous Hf₅₇Sc₄₃ oxide", "nominal_atomic_percent": {"Hf": 20.47, "O": 64.09, "Sc": 15.44}, "how_its_cells_were_made": "The learned potential PET-MAD-S 1.6 cooled 6 melts of about 103 atoms (starting temperature 3900 to 4500 K) at 86 to 300 K/ps, with its pressure corrected to DFT's, to 45% of their starting temperature, and then to 300 K in a few ps. VASP, in r²SCAN+rVV10 without spin, then relaxed each glass's atoms and volume at 0 K. Springs kept the hot anions from pairing. So fast a quench leaves more disorder than a real glass has, and the composition may really crystallise or unmix.", "cell": "Number 1 of 6. One cell's values scatter about the glass's.", "atoms_in_the_cell": {"Hf": 21, "O": 66, "Sc": 16}, "structure": {"method": "A learned potential's quench, last relaxed in r²SCAN+rVV10 by our DFT code.", "cubic_cell_side_angstrom": 10.833, "positions_angstrom": {"Hf": [[5.5, 10.54, 2.02], [6.77, 4.32, 9.67], [3.36, 0.39, 7.35], [7.72, 3.03, 4.48], [7.56, 10.62, 10.13], [3.84, 4.34, 5.29], [4.9, 1.46, 4.7], [9.95, 6.69, 10.63], [1.61, 0.9, 10.24], [10.23, 1.06, 7.74], [1.62, 9.13, 1.35], [4.58, 2.12, 0.15], [9.4, 5.59, 3.33], [0.99, 4.25, 1.45], [3.97, 6.04, 0.13], [0.47, 10.73, 4.88], [1.15, 6.87, 5.52], [8.0, 10.69, 4.38], [3.66, 3.52, 8.18], [9.73, 3.33, 10.04], [5.55, 4.28, 2.47]], "O": [[4.83, 10.51, 5.78], [8.82, 4.52, 5.15], [0.43, 4.74, 10.22], [2.15, 3.63, 7.0], [0.22, 4.16, 3.33], [7.09, 1.47, 5.76], [0.82, 1.48, 3.54], [2.33, 2.54, 0.73], [5.38, 0.09, 8.51], [9.49, 10.77, 5.97], [8.58, 6.98, 7.39], [5.44, 2.84, 9.18], [10.44, 2.8, 1.08], [8.24, 7.1, 2.6], [4.55, 4.99, 7.05], [10.2, 9.85, 8.38], [2.94, 7.67, 1.24], [10.79, 8.19, 1.05], [1.72, 9.63, 3.32], [1.01, 0.3, 1.27], [5.94, 9.27, 0.25], [2.0, 9.69, 10.18], [4.84, 8.69, 2.89], [5.19, 4.13, 0.4], [2.93, 7.6, 4.72], [0.33, 1.68, 6.03], [8.67, 5.4, 9.51], [7.51, 4.23, 2.82], [7.58, 9.29, 8.53], [2.8, 5.19, 1.65], [3.75, 0.17, 0.73], [10.24, 5.6, 1.46], [2.36, 10.8, 5.64], [5.35, 6.27, 1.66], [9.81, 10.14, 3.42], [8.25, 7.82, 0.03], [4.62, 2.45, 2.19], [3.96, 0.26, 3.34], [10.67, 1.53, 9.73], [8.89, 1.71, 3.65], [3.07, 2.62, 4.41], [0.07, 5.55, 6.73], [9.9, 3.22, 8.01], [2.19, 6.97, 7.38], [2.11, 5.13, 4.86], [4.68, 5.46, 3.89], [1.45, 0.39, 8.11], [8.16, 1.08, 8.66], [3.09, 5.07, 9.35], [7.49, 9.27, 5.67], [8.95, 10.66, 0.72], [5.84, 6.11, 9.69], [3.24, 1.73, 9.25], [10.53, 6.91, 4.16], [5.68, 3.36, 4.5], [3.4, 9.34, 7.93], [7.92, 3.17, 10.74], [6.23, 0.97, 0.41], [0.44, 8.76, 6.18], [3.85, 7.63, 9.77], [7.25, 3.86, 7.72], [7.3, 9.57, 2.61], [5.78, 7.68, 7.48], [6.41, 0.87, 3.46], [0.37, 7.24, 9.21], [4.49, 2.17, 6.71]], "Sc": [[2.54, 1.38, 2.48], [1.17, 5.5, 8.37], [3.46, 9.49, 4.48], [6.09, 9.52, 7.07], [3.68, 6.92, 2.99], [9.19, 8.89, 6.93], [10.07, 1.14, 2.06], [6.61, 7.79, 1.66], [7.31, 7.33, 8.88], [6.57, 1.91, 7.7], [4.12, 6.83, 7.96], [9.15, 8.94, 1.94], [4.18, 9.55, 9.92], [8.99, 4.98, 7.17], [1.22, 8.92, 8.25], [1.07, 3.19, 4.97]]}}, "density": {"method": "The volume that VASP's r²SCAN+rVV10 gave after the learned potential's quench.", "known_error": "It was 4% from the measured density (root mean square) in 45 oxide glasses and dense films.", "g_per_cm3": 7.21}, "thermal_conductivity": {"method": "Calculated by the harmonic theory of Allen and Feldman, in r²SCAN+rVV10 without spin, by our plane-wave PAW DFT code. That relaxed the cell's atoms again at its volume, to 0.003 eV/Å, and found its force constants by perturbation theory, at 500 eV and Γ. They were interpolated to 4×4×4 wavevectors, with the long-ranged forces of the Born charges. A mode's diffusivity sums its couplings to the others by the heat flux, and we gave that sum's delta function a Gaussian's standard deviation of 1.1 meV, which is four spacings of the lower half of the modes. The modes have Bose–Einstein statistics, and the structure is frozen at every temperature. Anharmonicity, the long free paths of sound waves, any electrons' heat and a film's interfaces are left out.", "known_error": "It usually reads low, and it failed its check on films. For about 55 bulk oxide glasses at room temperature, it gave a median 0.8 of the measured value, and 0.65 to 1.1 for eight in ten. About a quarter of those were measured as diffusivities, which we multiplied by our own heat capacities. For 19 oxide and nitride films the median was 0.8 too, but that range was 0.5 to 1.6, and it predicted the changes between one laboratory's films no better than assuming none. In–Zn and In–Ga–Zn oxides read 0.45 to 0.75, and no oxide of Hf or Zr could be checked. Other temperatures are nearly unchecked, and the cold values can be much lower still, as Si₃N₄'s was at 100 K.", "at_300_k_w_per_m_k": 0.854, "along_x_y_and_z_at_300_k_w_per_m_k": [0.863, 0.852, 0.848], "by_temperature_w_per_m_k": {"100 K": 0.403, "150 K": 0.573, "200 K": 0.699, "250 K": 0.79, "300 K": 0.854, "400 K": 0.934, "500 K": 0.978, "600 K": 1.0}}, "dielectric_response": {"method": "Perturbation theory in r²SCAN+rVV10 by our DFT code, on a shifted 2×2×2 mesh, with the ions' part from the harmonic modes at Γ. One soft mode can dominate that part in a cell.", "known_error": "These weren't themselves checked against measurements. In 356 oxide cells both constants were a median 2% above those of a method in VASP, whose static constant erred by about 25% against measured oxides. That one was 1.6 to 1.8 times too high for five of nine films with much La or Zr, and only 0.4 to 0.6 of the four highest measured constants, those of Nb₂O₅, SrTa₂O₆, LaLuO₃ and a bismuth borate.", "electronic_dielectric_constant": 4.32, "static_dielectric_constant": 19.7, "mean_born_charges_e": {"Hf": 4.87, "O": -2.47, "Sc": 3.79}}, "notes_on_the_results": {"remarks": ["2 of the 6 melts showed Bragg peaks at first, and ended amorphous only when cooled again, faster."]}, "run_times": ["r²SCAN+rVV10 relaxation, perturbation theory with a field and Allen–Feldman sums in our DFT code (103 atoms): 865 s on 16 vCPUs (AMD EPYC)."]}